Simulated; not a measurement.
{"formula": "BaSn(AsO4)2", "space_group": "P-3", "property": "large polarons", "method": {"name": "r²SCAN, by Fröhlich's model and Feynman's solution of it, from the band masses, the Born charges and the vibrations at Γ", "program": "dft", "known_error": "In our tests on six simple semiconductors and halides, the electrons' coupling lay within 20% of the value that follows from measurements in five (listed by Devreese, arXiv:cond-mat/0004497) and was half of it in CuCl (whose measured phonon we took from memory), and holes, edges of d or f bands and compounds of Pb, Bi or Po weren't tested."}, "notes": ["Spin–orbit coupling is left out. Where an edge is made of the levels of Sn or As, other than s levels, it can change that carrier's mass severalfold, and the other values change with the mass.", "Masses are in electron masses, at the polar phonons' energy from each band edge, and α is the Fröhlich coupling. The model leaves out short-range forces, which can trap a carrier whatever its α.", "The remaining notes are on the crystal's structure and ground state.", "The gap in r²SCAN is typically 20 to 30% too narrow, by our tests."], "caution": "Some of these results are doubtful; see the notes after them.", "values": {"electron_frohlich_coupling": 3.17, "electron_polaron_binding_meV": 132, "electron_polaron_mass_m_e": 0.92, "hole_frohlich_coupling": 6.98, "hole_polaron_binding_meV": null, "hole_polaron_mass_m_e": null, "mean_longitudinal_polar_phonon_meV": 40}, "structure": {"cell": {"a": 5.073, "c": 7.927}, "sites": [["Ba", "1a", 0, 0, 0], ["Sn", "1b", 0, 0, 0.5], ["As", "2d", "1/3", "2/3", 0.274], ["O", "2d", "1/3", "2/3", 0.0647], ["O", "6g", 0.0359, 0.3307, 0.3392]], "relaxed_in": "r²SCAN", "starting_structure": "a calculated one from the Alexandria database"}, "ground_state": {"method": "r²SCAN", "program": "dft", "energy_above_hull_meV_per_atom": 14, "magnetic_order": "none"}, "notes_on_the_results": {"notes": ["ε∞ is 3.15 and ε₀ is 11.5, and 1/ε∞ − 1/ε₀, as a mean over directions, is 0.231. The longitudinal polar modes that screen most lie between 13 and 114 meV. One mean stands for them only roughly.", "Electrons, at Γ: the conductivity mass is 0.47, and α uses ⟨√m⟩² = 0.47. Summed over the polar modes, α is 3.17, and with a mean phonon of 40 meV the length √(ħ/2mω) is 14.3 Å. The polaron is bound by 132 meV, and its mass is 0.92.", "Holes, at A: the conductivity mass is 2.4, and α uses ⟨√m⟩² = 2.3, over 2 bands. Summed over the polar modes, α is 6.98, and with a mean phonon of 40 meV the length √(ħ/2mω) is 6.5 Å. The polaron is bound by 321 meV, and its mass is 45. The bands' mixing, which is left out, would make the polaron heavier. By direction and band, the masses run from about 1.1 to 5.6 or more, so one mass stands for them only roughly. The polaron's binding and mass count as no value, since so strongly coupled a carrier may well trap itself and hop, which a large polaron's model doesn't describe.", "The remaining notes are on the crystal's structure and ground state.", "The crystal lies 14 meV per atom above another structure of this formula, one from OQMD in space group C2/m."]}, "run_times": {"this_property": ["r²SCAN DFPT Γ-point phonons, permittivity and Born charges with their ground state (12 atoms, 75 k-points, further k-points of its own for the field's response): 24 s on 16 vCPUs (Intel Xeon).", "r²SCAN single point with band energies, 3 runs (12 atoms, 75 k-points): from 10 s (bands at 21 k-points) to 29 s (bands at 77 k-points) on 4 vCPUs (Intel Xeon), summing to 56 s.", "Together these used 10 vCPU-minutes."]}}